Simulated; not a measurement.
{"formula": "TlInTe2", "space_group": "I4/mcm", "property": "relaxed structure and ground state", "method": {"name": "SCAN", "program": "VASP 6.6.1", "in_general": "The crystal is relaxed with density functional theory in VASP, a plane-wave PAW code, using SCAN, a meta-GGA functional, with spin. DFT starts from a learned potential's guess (PET-MAD or PET-OMat) where that lies near the starting structure, and from the starting structure too where the guess goes far. A few collinear magnetic orders are tried wherever a moment survives, and the relaxation keeps the starting symmetry unless such an order lowers it. All this is at 0 K, for perfectly ordered crystals, without zero-point energy, spin–orbit coupling, a Hubbard U or long-range dispersion forces. VASP gives the energies, forces and stresses, and our own optimiser moves the atoms and the cell, with the stress corrected for the finite cutoff.", "caveats": ["Spin–orbit coupling, which is left out, may narrow or close this gap. In our tests on 202 insulators with thallium, pooled over methods from PBE and r²SCAN to hybrids and G₀W₀, it took 0.15 eV off the gap in the median, and up to 1.0."]}, "structure": {"cell": {"a": 8.608, "c": 7.243}, "sites": [["Tl", "4a", 0, 0, 0.25], ["In", "4b", 0, 0.5, 0.25], ["Te", "8h", 0.1784, 0.6784, 0]], "relaxed_in": "SCAN", "starting_structure": "a measured one from the Crystallography Open Database", "before_relaxation": {"space_group": "I4/mcm", "cell": {"a": 8.478, "c": 7.185}, "sites": [["Tl", "4a", 0, 0, 0.25], ["In", "4b", 0, 0.5, 0.25], ["Te", "8h", 0.18, 0.68, 0]]}}, "values": {"volume_Å3_per_atom": 33.54, "density_g_per_cm3": 7.11, "formation_energy_eV_per_atom": -0.406, "band_gap_eV": 0.84, "least_direct_gap_eV": 0.97, "magnetic_order": "none"}, "measured": ["Measured at an unlisted temperature: a = 8.478 Å and c = 7.185 Å (Banys et al., Materials Letters 9, 269, 1990; COD 1537729). The relaxed volume is 3.9% larger. In the measured cell, the relaxed fractional coordinates put every atom within 0.02 Å of its measured place."], "notes_on_the_results": {"notes": ["Relaxed TlInTe₂: space group I4/mcm, 8 atoms in the primitive cell, 33.54 Å³ per atom, 7.11 g/cm³", "Neighbours: Tl has 2 Tl at 3.62 Å and 8 Te at 3.65 Å. In has 4 Te at 2.83 Å [InTe₄ tetrahedron, angles 100 to 114°]. Te has 2 In at 2.83 Å (80° apart) and 4 Tl at 3.65 Å. The shortest In–In distance is 3.62 Å.", "Formation energy: −0.406 eV per atom, from hcp Tl (space group P6_3/mmc), tetragonal In (space group I4/mmm) and trigonal Te (space group P3_121).", "Magnetism: no moments survive from a start with parallel spins.", "Band gap (SCAN): 0.84 eV, indirect, from the zone-boundary point k = (1, 0, 0) to a point near k = (0.5, 0.5, 0.26). The least direct gap is 0.97 eV, at a point near k = (1, 0, 0.07). Spin–orbit coupling, which is left out, may narrow or close this gap. In our tests on 202 insulators with thallium, pooled over methods from PBE and r²SCAN to hybrids and G₀W₀, it took 0.15 eV off the gap in the median, and up to 1.0. Here k is in the reciprocal axes of the conventional cell."]}, "run_times": {"this_calculation": ["VASP, SCAN single point (8 atoms, 3×3×3 k-mesh, spin-polarised, light settings): 2.8 min on 4 vCPUs (AMD EPYC).", "The learned potential PET-OMat, finite-difference Hessian to precondition DFT's relaxation, 2 runs (8 atoms): 8 to 9 s each on 4 vCPUs (AMD EPYC).", "VASP, SCAN relaxation (8 atoms, 3×3×3 k-mesh, 4 steps): 8.8 min on 4 vCPUs (AMD EPYC).", "VASP, SCAN relaxation (8 atoms, 72 k-points, 3 steps): 4.0 min on 16 vCPUs (Intel Xeon).", "VASP, SCAN single point with band energies (8 atoms, 72 k-points, bands at 78 k-points): 14 min on 4 vCPUs (AMD EPYC).", "Together these used 2.8 vCPU-hours."]}}